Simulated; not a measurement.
{"material": "amorphous Si₈₈Ti₁₂ oxide", "family": "silicate glasses and oxynitrides", "design": {"base": "Si", "second": "Ti", "second_percent": 12, "third": null, "third_percent": 0, "fourth": null, "fourth_percent": 0, "nitrogen": 0}, "nominal_atomic_percent": {"O": 66.67, "Si": 29.33, "Ti": 4.0}, "method": "One cell of this glass, which learned potentials quenched from the melt and DFT then relaxed. One cell's values scatter about the glass's. Springs kept the hot anions from pairing. So fast a quench leaves more disorder than a real glass has, and the composition may really crystallise or unmix. VASP then calculated the cells in r²SCAN+rVV10 at one k-point, without spin. A cell counts as relaxed if no force is over 0.15 eV/Å. A learned potential proposes how the ions follow a strain or a field, and directions in which it slides are pinned. That can leave one cell's modulus a fifth too high. The moduli are Voigt's averages, an upper bound. Neighbours are counted within 1.32 times the cation's usual distance to its three nearest anions, and their means are over the cations. The mean bond length averages each kind of bond's median. The formation energy is from the elements' crystals and molecules, whose runs had their own cutoff and k-meshes, with no correction. The electrons' responses are plain r²SCAN's. The spectrum is of independent electrons on a finer mesh, with the empty bands raised by HSE06's shift. Tauc's line is fitted where α is 30,000 to 100,000 per cm, and no gap is given where it ends well below the cells' lowest transitions. The index is at 633 nm, from ε∞ in a finite field, with that spectrum's dispersion.", "check_against_measurements": {"summary": "Against measurements on dense films and bulk glasses of oxides and oxynitrides, this method's mean error, and its root-mean-square error in a change, were: density 1% low and 5% (45 cases); Young's modulus 18% low and 21% (29 cases); index 1% high and 3% (34 cases); dielectric constant κ 3% low and 37% (76 cases); Tauc gap 13% low and 23% (31 cases, and 1 with no value). Over amorphous materials of all sorts, they were 1% high and 2% for 50 bond lengths, and 1% high and 13% for 53 coordination numbers. No formation energy or thermal conductivity was compared.", "properties": {"density": {"bar": "met", "least_change_taken_as_resolved": "12%"}, "Young's modulus": {"bar": "missed, with an error in a change of 21% (23% among films), against a bar of 11% and 64% for predicting no change", "least_change_taken_as_resolved": "26%"}, "refractive index": {"bar": "missed, with an error in a change of 4.1% among films, against a bar of 3.5% and 19% for predicting no change", "least_change_taken_as_resolved": "7%"}, "dielectric constant κ": {"bar": "missed, with an error in a change of 37% (45% among films), against a bar of 15% and 90% for predicting no change", "least_change_taken_as_resolved": "45%"}, "Tauc gap": {"bar": "missed, with an error in a change of 23%, against a bar of 9% and 39% for predicting no change", "least_change_taken_as_resolved": "26%"}, "mean bond length": {"bar": "missed, with an error in a change of 2.7% among films, against a bar of 2% and 22% for predicting no change", "least_change_taken_as_resolved": "4%"}, "mean coordination number": {"bar": "missed, with an error in a change of 13% (15% among films), against a bar of 10% and 69% for predicting no change", "least_change_taken_as_resolved": "17%"}}}, "atoms_in_the_cell": {"O": 66, "Si": 29, "Ti": 4}, "density_g_per_cm3": 2.415, "youngs_modulus_gpa": 66.761, "mean_coordination": 4.061, "mean_bond_length_angstrom": 1.649, "formation_energy_ev_per_atom": -2.995, "static_dielectric_constant": 4.644, "refractive_index": 1.556, "tauc_gap_ev": 5.344, "bulk_modulus_gpa": 39.406, "shear_modulus_gpa": 27.414, "electronic_dielectric_constant": 2.381, "hse06_gap_between_levels_at_gamma_ev": 5.127, "failures": [], "structure_from_the_learned_potential": {"cubic_cell_side_angstrom": 11.245, "positions_angstrom": {"O": [[4.797, 7.577, 2.516], [7.838, 1.447, 10.466], [3.963, 6.123, 9.23], [11.21, 0.632, 3.768], [5.294, 0.865, 9.876], [8.064, 3.371, 8.767], [1.964, 4.532, 6.053], [10.787, 11.13, 1.083], [5.554, 5.827, 0.801], [6.846, 8.093, 0.789], [4.25, 5.829, 6.342], [1.063, 0.803, 6.301], [6.959, 10.191, 10.484], [10.329, 0.353, 9.688], [1.895, 0.501, 2.052], [4.523, 3.722, 8.104], [9.622, 9.233, 10.913], [11.039, 2.342, 1.879], [4.455, 3.999, 10.637], [3.369, 5.354, 3.937], [4.468, 1.295, 3.018], [3.151, 10.695, 10.569], [2.176, 4.21, 9.208], [0.312, 5.613, 4.336], [11.21, 7.283, 1.125], [3.678, 1.387, 7.045], [8.33, 6.023, 7.642], [7.336, 7.834, 9.319], [10.622, 8.314, 5.588], [0.163, 2.968, 5.013], [0.444, 2.315, 8.286], [7.113, 3.99, 11.041], [0.366, 4.705, 0.952], [5.713, 9.971, 5.226], [8.183, 9.404, 6.341], [3.918, 8.09, 5.08], [10.448, 10.464, 7.139], [10.474, 4.918, 6.526], [3.462, 10.318, 3.647], [1.016, 6.592, 10.326], [6.218, 0.751, 1.103], [6.332, 7.515, 5.94], [9.737, 7.396, 3.111], [2.834, 1.777, 9.434], [8.097, 3.829, 6.212], [4.575, 8.099, 7.654], [5.013, 8.378, 10.236], [0.871, 2.544, 10.843], [4.354, 3.39, 5.551], [2.631, 8.452, 9.237], [9.478, 6.553, 10.056], [3.811, 1.646, 0.613], [9.721, 8.179, 8.096], [1.648, 7.865, 3.492], [2.469, 6.26, 1.402], [8.571, 6.11, 5.006], [7.621, 8.523, 3.989], [0.71, 9.638, 10.38], [8.978, 1.521, 7.265], [9.617, 3.314, 11.029], [7.231, 6.344, 2.713], [3.183, 10.311, 6.168], [2.361, 1.535, 4.338], [5.524, 3.308, 1.697], [1.885, 10.851, 8.308], [6.299, 2.141, 7.042]], "Si": [[7.825, 2.679, 7.319], [3.766, 4.532, 9.276], [4.106, 9.718, 4.996], [0.29, 0.823, 2.158], [2.125, 9.91, 9.61], [5.067, 1.77, 1.622], [6.592, 8.62, 10.525], [8.877, 5.241, 6.335], [0.824, 1.515, 4.843], [10.586, 10.501, 10.847], [3.764, 0.944, 10.423], [3.036, 0.582, 3.211], [6.964, 8.92, 5.399], [2.504, 0.277, 6.96], [1.05, 6.136, 0.636], [4.771, 7.324, 6.272], [3.464, 4.74, 5.427], [8.284, 7.055, 3.707], [8.188, 3.031, 10.337], [4.74, 2.625, 6.942], [5.665, 4.294, 0.415], [1.528, 2.737, 9.393], [4.056, 7.716, 9.131], [11.041, 3.267, 0.547], [0.427, 4.501, 5.506], [6.601, 0.471, 10.783], [6.105, 7.009, 1.74], [9.748, 9.084, 6.735], [8.675, 7.115, 8.774]], "Ti": [[3.13, 6.895, 2.972], [10.756, 7.709, 10.674], [11.236, 7.389, 4.103], [10.536, 0.848, 7.935]]}}, "structure_relaxed_by_dft": {"cubic_cell_side_angstrom": 11.233, "positions_angstrom": {"O": [[4.792, 7.591, 2.534], [7.823, 1.46, 10.451], [3.968, 6.123, 9.217], [11.187, 0.618, 3.767], [5.278, 0.873, 9.86], [8.092, 3.365, 8.746], [1.968, 4.506, 6.053], [10.765, 11.113, 1.082], [5.54, 5.836, 0.806], [6.84, 8.099, 0.796], [4.245, 5.815, 6.343], [1.055, 0.796, 6.295], [6.958, 10.19, 10.458], [10.313, 0.365, 9.676], [1.886, 0.496, 2.048], [4.517, 3.715, 8.099], [9.6, 9.215, 10.88], [11.035, 2.344, 1.884], [4.435, 4.001, 10.635], [3.365, 5.355, 3.934], [4.466, 1.295, 3.025], [3.137, 10.694, 10.574], [2.168, 4.218, 9.193], [0.324, 5.608, 4.341], [11.222, 7.306, 1.109], [3.676, 1.379, 7.041], [8.311, 6.013, 7.635], [7.333, 7.819, 9.32], [10.599, 8.287, 5.581], [0.152, 2.962, 5.011], [0.441, 2.316, 8.26], [7.089, 4.003, 11.0], [0.366, 4.718, 0.96], [5.708, 9.949, 5.221], [8.178, 9.381, 6.362], [3.906, 8.071, 5.072], [10.467, 10.434, 7.146], [10.468, 4.912, 6.536], [3.46, 10.301, 3.635], [1.019, 6.582, 10.301], [6.201, 0.752, 1.095], [6.33, 7.493, 5.919], [9.744, 7.354, 3.084], [2.817, 1.781, 9.425], [8.092, 3.815, 6.195], [4.576, 8.097, 7.64], [5.009, 8.38, 10.226], [0.855, 2.556, 10.825], [4.362, 3.377, 5.541], [2.628, 8.449, 9.231], [9.472, 6.521, 10.057], [3.8, 1.66, 0.619], [9.727, 8.147, 8.1], [1.652, 7.872, 3.488], [2.485, 6.263, 1.395], [8.573, 6.1, 5.003], [7.65, 8.517, 3.995], [0.699, 9.636, 10.367], [8.973, 1.496, 7.238], [9.594, 3.33, 11.044], [7.218, 6.342, 2.719], [3.172, 10.293, 6.157], [2.351, 1.531, 4.332], [5.527, 3.314, 1.698], [1.876, 10.844, 8.303], [6.297, 2.129, 7.046]], "Si": [[7.828, 2.662, 7.304], [3.76, 4.533, 9.266], [4.099, 9.7, 4.987], [0.281, 0.818, 2.158], [2.118, 9.906, 9.607], [5.06, 1.778, 1.629], [6.589, 8.619, 10.517], [8.869, 5.229, 6.333], [0.812, 1.508, 4.838], [10.559, 10.493, 10.83], [3.75, 0.956, 10.417], [3.032, 0.579, 3.205], [6.969, 8.907, 5.398], [2.498, 0.272, 6.952], [1.064, 6.139, 0.63], [4.768, 7.309, 6.26], [3.465, 4.727, 5.421], [8.29, 7.041, 3.703], [8.181, 3.043, 10.324], [4.739, 2.615, 6.938], [5.652, 4.303, 0.414], [1.514, 2.746, 9.376], [4.055, 7.716, 9.118], [11.027, 3.277, 0.557], [0.428, 4.491, 5.511], [6.589, 0.48, 10.764], [6.094, 7.015, 1.747], [9.748, 9.063, 6.742], [8.668, 7.092, 8.776]], "Ti": [[3.124, 6.896, 2.975], [10.747, 7.7, 10.648], [11.232, 7.377, 4.099], [10.532, 0.845, 7.92]]}}, "run_times": ["melt and quench on the learned potential PET-MAD-S 1.6 (with VASP's single points, to correct its pressure), 6 runs (99 atoms): 4,666 to 8,478 s each on 4 vCPUs (AMD EPYC).", "r²SCAN+rVV10 relaxation in VASP, 6 runs (99 atoms): 265 to 2,709 s each on 16 vCPUs (AMD EPYC, Intel Xeon).", "r²SCAN response to a field in VASP, 4 runs (99 atoms): 759 to 1,898 s each on 16 vCPUs (AMD EPYC, Intel Xeon).", "r²SCAN response to a field in VASP (again, by damped steps, as the Born charges had missed their sum rule), 4 runs (99 atoms): 1,557 to 2,260 s each on 16 vCPUs (AMD EPYC, Intel Xeon).", "r²SCAN+rVV10 force constants in VASP, 4 runs (99 atoms): 568 to 784 s each on 16 vCPUs (AMD EPYC, Intel Xeon).", "r²SCAN+rVV10 elastic constants in VASP, 6 runs (99 atoms): 838 to 3,822 s each on 16 vCPUs (AMD EPYC, Intel Xeon).", "HSE06 levels in VASP, 4 runs (99 atoms): 162 to 326 s each on 16 vCPUs (AMD EPYC, Intel Xeon).", "r²SCAN optical spectrum in VASP, 4 runs (99 atoms): 366 to 592 s each on 16 vCPUs (AMD EPYC, Intel Xeon)."]}